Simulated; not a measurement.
{"material": "AgTaO₃/KSbO₃ on KSbO₃(001)", "family": "junctions of perovskite oxides", "design": {"substrate": "KSbO3", "face": "001", "first": "AgTaO3", "second": "KSbO3"}, "method": "PAW at 520 eV. Each layer is relaxed in r²SCAN as a strained bulk crystal. Its band edges are those of a dielectric-dependent hybrid, which is PBE0 with its share of exact exchange set once to the inverse of the layer's electronic permittivity in r²SCAN. r²SCAN adds the shifts from a finer k-mesh and from spin–orbit coupling. The potentials at the atoms of an r²SCAN superlattice line up the two layers, whose middles are held while the interfaces relax, and the barriers are the mean of its two interfaces'.", "check_against_measurements": {"summary": "The barrier for holes was compared with five measured junctions (Schafranek et al., 2011; Treske et al., 2015; Baniecki et al., 2017; Kim et al., 2019; Hoffmann et al., 2026), which are too few for a verdict. Two of the five are photoemission values that their authors think 0.3 and 0.4 eV too small, and two more junctions were left out since laboratories disagree. Its mean error was 0.58 eV in a value, more than the measured values' mean size of 0.34 eV, and 0.43 eV in a change between two junctions, which beats predicting no change (0.73 eV) only through one of the five. Two barriers calculated as 1.1 eV were measured as 0.16 and 0.30 eV, and one calculated as −0.54 eV as 0.15 eV. HSE06, which hadn't been chosen beforehand, did better on the same five, with 0.37 eV in a value and 0.16 eV in a change. The barrier for electrons did worse than predicting no change, with a mean error of 1.2 eV on six junctions, whose values were derived from valence offsets and gaps, or from tunnelling fits that their authors call underestimates (Kim et al., 2017 and 2019; Cho et al., 2021). Alloys and the gaps are unchecked.", "properties": {"barrier for holes": {"bar": "missed, with too few cases, an error in a change of 0.43 eV, against a bar of 0.35 and 0.73 for predicting no change, and an error in a value of 0.58 eV, against a bar of 0.17", "least_change_taken_as_resolved": "0.75 eV"}}, "failed": {"barrier for electrons": "an error in a change of 0.83 eV, against a bar of 0.13 and 0.27 for predicting no change"}}, "no_result": "A layer has next to no gap in r²SCAN, so it has no permittivity to set the hybrid by.", "run_times": ["r²SCAN relaxation of a strained layer in the DFT code, 4 runs (20 atoms): 31 to 66 s each on 16 vCPUs (AMD EPYC, Intel Xeon).", "r²SCAN bands and permittivity of a strained layer in the DFT code (20 atoms): 96 s on 16 vCPUs (Intel Xeon).", "r²SCAN bands and permittivity of a strained layer in the DFT code, with no result: 6 s on 16 vCPUs (AMD EPYC).", "r²SCAN relaxation of the superlattice (120 atoms): 606 s on 16 vCPUs (Intel Xeon)."]}